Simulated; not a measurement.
{"material": "amorphous Ga₀.₉Si₀.₁O₁.₅₅ on monolayer MoS₂", "family": "amorphous insulators on monolayer channels", "design": {"channel": "MoS2", "host": "Ga", "guest": "Si", "share": 0.1, "nitrogen": 0}, "what": "one periodic stack of amorphous Ga₀.₉Si₀.₁O₁.₅₅ and monolayer MoS₂, with two interfaces", "formula": "Ga48Mo12H8O86S24Si5", "method": "A stack is periodic, with one perfect trigonal prismatic sheet of 12 formula units between the two faces of a film of the insulator. The film was melted and quenched alone by the learned potential PET-MAD, with every mass set to 25 u, and four hydrogens on each face, which extra anions balance (two H₂O in an oxide). Restraints kept it within 21 Å, the anions apart, and each hydrogen on an anion near its face. That potential, with D3's dispersion, laid the sheet on the film and set the stack's height. Then r²SCAN+rVV10 relaxed its atoms for up to about eight steps at Γ, and r²SCAN at one other k-point lined up the sheet and the film's middle by the potentials at their atoms. The insulator's edges are medians over 6 cells of the glass alone, which PET-MAD quenched and r²SCAN relaxed. They are from PBE0 with 1/ε∞ of exact exchange, in one snapshot of PET-MAD's zero-point and 300 K vibrations. The sheet is cut from the 2H crystal, as r²SCAN+rVV10 relaxes that. Its edges are the free sheet's in HSE06, each moved as spin–orbit coupling moves r²SCAN's. The code is our DFT code, but for the crystal, the spin–orbit shifts and the glass's ε∞, which are VASP's.", "check_against_measurements": {"summary": "This method failed its check, against 20 barriers for holes by photoemission on MoS₂ and WS₂ of one or more layers. A change of insulator was 1.31 eV off (root mean square), where 0.5 was allowed and predicting no change gives 1.28. The values were 1.0 eV off, and the worst, one each of TiO₂ and ZnO, 2.5 eV. Three changes of channel on silica were 0.95 eV off, against 0.57. Six conduction edges by internal photoemission were from 0.4 eV too low to 1.4 eV too high. These figures are from before hydrogen was tethered to the anions in the melt. The channel's gap, which the barrier for electrons subtracts, is unchecked, as are the density, the permittivity and the bonds.", "properties": {}}, "caveats": ["The barriers rest on the dipoles of the film's faces, which the potential and the assumed amount of hydrogen set, and the standard errors leave that out. The potential feels no long-range field, and nothing keeps a film unpolarised. So a stack's barriers are for the film's middle, between faces whose own can differ by 2 eV. An insulator that is grown on a sheet may meet it quite differently, and its screening of the sheet's gap isn't included.", "A stack has a gap if r²SCAN gives it over 0.3 eV at its one k-point. The others are averaged in, and the mean is unsound if they are the majority.", "By our own rule, a cell is partly crystallised if its cations' strongest Bragg peak is over half a perfect crystal's. Glassy ones have 0.15 to 0.4 of it, and some lie between.", "The hybrid's gaps of these glasses can miss those of real films by about 2 eV either way. Silica's is 9.9 eV against a measured 8.9 (Afanas'ev and Stesmans, 2000).", "The quick quench leaves defects in some films, such as molecules of water, or silicon with under four anions."], "this_stack": {"electron_barrier_ev": 0.763, "hole_barrier_ev": 2.312, "r2scan_gap_at_one_k_point_ev": 2.068}, "mean_of_all_stacks": {"electron_barrier_ev": 0.382, "hole_barrier_ev": 2.694, "percent_with_a_gap": 100.0}, "partly_crystallised": false, "strongest_bragg_peak_of_the_cations": 0.21, "closest_pair_across_without_hydrogen": {"atoms": "S–Ga", "angstrom": 2.41}, "hydrogens_on_no_anion": 0, "oxygens_with_two_or_more_hydrogens": 0, "silicons_with_under_four_anions": 0, "quench_ps": 15.0, "structure_from_learned_potential": {"lattice_angstrom": [[11.0, 0.0, 0.0], [-5.5, 9.526, 0.0], [0.0, 0.0, 25.342]], "sites_fractional": [["Mo", 0.2013, 0.6843, 0.0528], ["S", 0.8666, 0.35, 0.9921], ["S", 0.8703, 0.3534, 0.1149], ["Mo", 0.3657, 0.0155, 0.0534], ["S", 0.0333, 0.6834, 0.9915], ["S", 0.0343, 0.6846, 0.1142], ["Mo", 0.2015, 0.1853, 0.0533], ["S", 0.8669, 0.8515, 0.9914], ["S", 0.8685, 0.8512, 0.1138], ["Mo", 0.3675, 0.5189, 0.0526], ["S", 0.0354, 0.1846, 0.9924], ["S", 0.034, 0.1853, 0.1144], ["Mo", 0.5333, 0.8508, 0.0537], ["S", 0.201, 0.5179, 0.9912], ["S", 0.2019, 0.5189, 0.1142], ["Mo", 0.5341, 0.3532, 0.0541], ["S", 0.2011, 0.0181, 0.9918], ["S", 0.2001, 0.0179, 0.1143], ["Mo", 0.7006, 0.6844, 0.0531], ["S", 0.3684, 0.3515, 0.9919], ["S", 0.3664, 0.3543, 0.1143], ["Mo", 0.867, 0.0173, 0.0531], ["S", 0.5345, 0.6857, 0.9918], ["S", 0.5337, 0.684, 0.1146], ["Mo", 0.7034, 0.1844, 0.0545], ["S", 0.3682, 0.8519, 0.9917], ["S", 0.3661, 0.8501, 0.1149], ["Mo", 0.8674, 0.5173, 0.0533], ["S", 0.5359, 0.1849, 0.9937], ["S", 0.5333, 0.1833, 0.1141], ["Mo", 0.0339, 0.8508, 0.0526], ["S", 0.7003, 0.5169, 0.9922], ["S", 0.7022, 0.5192, 0.1152], ["Mo", 0.035, 0.3521, 0.053], ["S", 0.6992, 0.0173, 0.9928], ["S", 0.7015, 0.0168, 0.1155], ["O", 0.964, 0.6867, 0.5988], ["O", 0.8102, 0.2012, 0.5265], ["Ga", 0.5266, 0.3035, 0.6152], ["Ga", 0.9084, 0.2749, 0.7845], ["O", 0.683, 0.8368, 0.8413], ["Ga", 0.797, 0.4718, 0.2603], ["O", 0.6798, 0.2548, 0.4168], ["Si", 0.3206, 0.038, 0.8322], ["O", 0.0925, 0.9638, 0.4099], ["O", 0.3175, 0.8872, 0.8303], ["Ga", 0.1578, 0.7626, 0.6282], ["Ga", 0.8035, 0.0189, 0.8398], ["Ga", 0.1503, 0.154, 0.7929], ["O", 0.9323, 0.0913, 0.6293], ["Ga", 0.0785, 0.317, 0.4086], ["Ga", 0.7411, 0.9377, 0.6343], ["O", 0.9582, 0.1134, 0.7913], ["O", 0.0678, 0.2239, 0.5373], ["O", 0.1667, 0.0236, 0.8297], ["O", 0.5303, 0.1427, 0.5842], ["O", 0.8173, 0.852, 0.2293], ["Si", 0.1202, 0.5728, 0.2573], ["O", 0.0972, 0.2586, 0.3401], ["O", 0.8569, 0.1426, 0.2629], ["O", 0.0924, 0.9232, 0.2315], ["Ga", 0.8674, 0.688, 0.3901], ["O", 0.9276, 0.9379, 0.5151], ["Ga", 0.898, 0.0915, 0.5016], ["O", 0.2597, 0.7042, 0.2338], ["O", 0.8369, 0.3794, 0.3145], ["O", 0.1233, 0.5501, 0.3199], ["O", 0.2627, 0.3367, 0.8009], ["Ga", 0.0746, 0.4542, 0.677], ["Ga", 0.4348, 0.5416, 0.4083], ["Ga", 0.2059, 0.0614, 0.6668], ["O", 0.6943, 0.3628, 0.7372], ["O", 0.7761, 0.6081, 0.6938], ["O", 0.9869, 0.6134, 0.2492], ["Ga", 0.386, 0.8648, 0.2715], ["O", 0.4279, 0.788, 0.3312], ["O", 0.2201, 0.5434, 0.7275], ["O", 0.7793, 0.4666, 0.5031], ["O", 0.1924, 0.146, 0.6065], ["Ga", 0.1181, 0.6702, 0.4644], ["O", 0.572, 0.6567, 0.3572], ["Ga", 0.6079, 0.4625, 0.5042], ["O", 0.3883, 0.0176, 0.2386], ["O", 0.5874, 0.1007, 0.3262], ["O", 0.716, 0.6513, 0.5252], ["O", 0.9356, 0.1127, 0.4287], ["O", 0.4065, 0.137, 0.7831], ["O", 0.1514, 0.3498, 0.6349], ["O", 0.766, 0.9698, 0.7078], ["O", 0.3947, 0.2543, 0.2193], ["Ga", 0.0835, 0.9579, 0.4836], ["Ga", 0.3507, 0.4713, 0.6201], ["O", 0.8721, 0.121, 0.8989], ["Ga", 0.5251, 0.2071, 0.7302], ["O", 0.2565, 0.5244, 0.4062], ["Ga", 0.3701, 0.7073, 0.7021], ["Ga", 0.5122, 0.1897, 0.2097], ["O", 0.319, 0.8295, 0.6755], ["O", 0.086, 0.8674, 0.6709], ["Ga", 0.5903, 0.832, 0.3727], ["Ga", 0.2523, 0.0994, 0.2514], ["Si", 0.5638, 0.109, 0.3901], ["Ga", 0.2125, 0.4673, 0.7967], ["O", 0.531, 0.7375, 0.4457], ["O", 0.6846, 0.5455, 0.2637], ["Ga", 0.4312, 0.8372, 0.4628], ["O", 0.7215, 0.5109, 0.3747], ["O", 0.139, 0.1949, 0.2344], ["Ga", 0.0458, 0.7894, 0.2841], ["O", 0.7125, 0.3897, 0.6322], ["Ga", 0.2582, 0.6668, 0.3638], ["Ga", 0.7367, 0.2018, 0.2854], ["O", 0.4508, 0.6484, 0.6516], ["Ga", 0.8881, 0.6502, 0.5337], ["O", 0.9703, 0.6059, 0.4108], ["O", 0.4699, 0.3277, 0.5465], ["O", 0.2131, 0.2713, 0.4336], ["Ga", 0.87, 0.363, 0.4915], ["O", 0.951, 0.5173, 0.6891], ["O", 0.3981, 0.1087, 0.8884], ["Ga", 0.6322, 0.0567, 0.5448], ["O", 0.4889, 0.8255, 0.7563], ["O", 0.769, 0.9436, 0.342], ["Ga", 0.9002, 0.7566, 0.6517], ["O", 0.1652, 0.5923, 0.6175], ["O", 0.2571, 0.1055, 0.5031], ["Si", 0.7848, 0.461, 0.6879], ["O", 0.6986, 0.288, 0.2279], ["Si", 0.082, 0.1999, 0.5998], ["O", 0.2842, 0.9293, 0.5933], ["Ga", 0.3062, 0.3068, 0.5015], ["O", 0.3638, 0.6219, 0.8329], ["Ga", 0.7189, 0.798, 0.4878], ["O", 0.4031, 0.1604, 0.6696], ["O", 0.5708, 0.9705, 0.4121], ["Ga", 0.6374, 0.0021, 0.7432], ["Ga", 0.5458, 0.7177, 0.7987], ["O", 0.1207, 0.1124, 0.7183], ["Ga", 0.0494, 0.2735, 0.2713], ["O", 0.4756, 0.9975, 0.5019], ["Ga", 0.921, 0.9652, 0.3867], ["O", 0.0693, 0.4203, 0.2315], ["O", 0.9284, 0.8019, 0.3313], ["O", 0.583, 0.9165, 0.2442], ["O", 0.3113, 0.4663, 0.5479], ["O", 0.2142, 0.8389, 0.317], ["Ga", 0.2569, 0.2422, 0.3633], ["O", 0.2324, 0.0934, 0.3242], ["O", 0.5742, 0.0845, 0.6988], ["O", 0.0486, 0.7759, 0.4969], ["O", 0.7299, 0.1217, 0.7988], ["O", 0.0384, 0.5142, 0.5137], ["Ga", 0.204, 0.5561, 0.5489], ["O", 0.706, 0.9442, 0.5154], ["Ga", 0.7599, 0.9471, 0.2697], ["Ga", 0.9542, 0.1114, 0.7105], ["O", 0.4692, 0.4453, 0.4608], ["Ga", 0.4545, 0.9959, 0.6404], ["O", 0.9553, 0.2802, 0.7136], ["O", 0.4093, 0.0875, 0.4003], ["O", 0.4176, 0.4014, 0.3514], ["O", 0.0363, 0.4149, 0.8222], ["O", 0.8096, 0.7979, 0.425], ["O", 0.5997, 0.9596, 0.6092], ["Ga", 0.3692, 0.0561, 0.5392], ["O", 0.2621, 0.7924, 0.4164], ["Ga", 0.2419, 0.9593, 0.3732], ["O", 0.5448, 0.6027, 0.7497], ["Ga", 0.5959, 0.5179, 0.3264], ["O", 0.7454, 0.7746, 0.636], ["O", 0.4885, 0.4397, 0.6455], ["O", 0.2853, 0.713, 0.5073], ["Ga", 0.8289, 0.4157, 0.3857], ["Ga", 0.6012, 0.6139, 0.6824], ["O", 0.9474, 0.3649, 0.4251], ["H", 0.5771, 0.8915, 0.2073], ["H", 0.7706, 0.7532, 0.2394], ["H", 0.2016, 0.2616, 0.2086], ["H", 0.0053, 0.9248, 0.2239], ["H", 0.9385, 0.2173, 0.89], ["H", 0.3407, 0.6911, 0.8455], ["H", 0.3536, 0.871, 0.7979], ["H", 0.4139, 0.2023, 0.8929]]}, "structure_after_r2scan": {"lattice_angstrom": [[11.0, 0.0, 0.0], [-5.5, 9.526, 0.0], [0.0, 0.0, 25.342]], "sites_fractional": [["Mo", 0.2207, 0.7004, 0.0535], ["S", 0.8864, 0.3659, 0.9922], ["S", 0.8899, 0.3685, 0.1158], ["Mo", 0.3852, 0.0318, 0.0539], ["S", 0.0533, 0.6994, 0.9918], ["S", 0.0543, 0.7009, 0.1152], ["Mo", 0.2216, 0.2014, 0.0537], ["S", 0.8869, 0.8674, 0.9916], ["S", 0.8894, 0.868, 0.1145], ["Mo", 0.3874, 0.5348, 0.0533], ["S", 0.0552, 0.2009, 0.9923], ["S", 0.0541, 0.2012, 0.115], ["Mo", 0.5537, 0.8677, 0.0544], ["S", 0.2207, 0.5342, 0.9916], ["S", 0.2211, 0.5344, 0.115], ["Mo", 0.5538, 0.3691, 0.0549], ["S", 0.2208, 0.034, 0.9919], ["S", 0.2193, 0.0335, 0.1151], ["Mo", 0.7214, 0.7012, 0.054], ["S", 0.3888, 0.3679, 0.992], ["S", 0.386, 0.3699, 0.1152], ["Mo", 0.8876, 0.0338, 0.0535], ["S", 0.5551, 0.7023, 0.9922], ["S", 0.5538, 0.7005, 0.1157], ["Mo", 0.7227, 0.2003, 0.0549], ["S", 0.3876, 0.8675, 0.992], ["S", 0.3856, 0.8656, 0.1157], ["Mo", 0.8871, 0.5332, 0.054], ["S", 0.5551, 0.2014, 0.9939], ["S", 0.552, 0.198, 0.1151], ["Mo", 0.054, 0.8672, 0.0531], ["S", 0.72, 0.5335, 0.9927], ["S", 0.7222, 0.5355, 0.1163], ["Mo", 0.0546, 0.368, 0.0536], ["S", 0.7193, 0.0334, 0.993], ["S", 0.7222, 0.033, 0.1163], ["O", 0.9565, 0.6813, 0.5988], ["O", 0.8025, 0.1969, 0.5267], ["Ga", 0.5196, 0.2983, 0.615], ["Ga", 0.8987, 0.2706, 0.7839], ["O", 0.6738, 0.8364, 0.8398], ["Ga", 0.7962, 0.4704, 0.2609], ["O", 0.6774, 0.2517, 0.4167], ["Si", 0.3081, 0.0276, 0.8295], ["O", 0.0903, 0.9638, 0.4097], ["O", 0.2965, 0.8738, 0.8228], ["Ga", 0.1498, 0.7577, 0.6282], ["Ga", 0.7986, 0.0172, 0.84], ["Ga", 0.1433, 0.1504, 0.7928], ["O", 0.9238, 0.0859, 0.6294], ["Ga", 0.0726, 0.3107, 0.4093], ["Ga", 0.7329, 0.9321, 0.6344], ["O", 0.9506, 0.1097, 0.7904], ["O", 0.0579, 0.22, 0.5378], ["O", 0.1578, 0.0214, 0.8317], ["O", 0.5223, 0.1374, 0.5837], ["O", 0.815, 0.8479, 0.23], ["Si", 0.1184, 0.5713, 0.2572], ["O", 0.0937, 0.2551, 0.3407], ["O", 0.8559, 0.1405, 0.2635], ["O", 0.0933, 0.9231, 0.2315], ["Ga", 0.8645, 0.6855, 0.3902], ["O", 0.9232, 0.9351, 0.515], ["Ga", 0.8906, 0.0871, 0.502], ["O", 0.2581, 0.703, 0.234], ["O", 0.8363, 0.3789, 0.3156], ["O", 0.1212, 0.5479, 0.3198], ["O", 0.2537, 0.3334, 0.8017], ["Ga", 0.066, 0.4486, 0.6767], ["Ga", 0.4318, 0.5396, 0.4081], ["Ga", 0.1978, 0.0574, 0.6671], ["O", 0.6866, 0.3553, 0.7371], ["O", 0.7674, 0.6014, 0.6935], ["O", 0.9854, 0.6118, 0.2494], ["Ga", 0.3844, 0.8633, 0.2714], ["O", 0.4249, 0.7859, 0.3312], ["O", 0.2122, 0.5378, 0.7269], ["O", 0.7763, 0.4642, 0.5025], ["O", 0.1834, 0.1398, 0.6064], ["Ga", 0.1158, 0.6682, 0.4649], ["O", 0.5689, 0.6545, 0.3568], ["Ga", 0.6055, 0.4606, 0.5038], ["O", 0.3889, 0.0179, 0.2389], ["O", 0.5868, 0.0977, 0.326], ["O", 0.7133, 0.6491, 0.5246], ["O", 0.9301, 0.1085, 0.429], ["O", 0.3891, 0.1303, 0.7803], ["O", 0.1436, 0.344, 0.6353], ["O", 0.7577, 0.9644, 0.7077], ["O", 0.3967, 0.2544, 0.2195], ["Ga", 0.0794, 0.9567, 0.4834], ["Ga", 0.3428, 0.4636, 0.6208], ["O", 0.8771, 0.1212, 0.8979], ["Ga", 0.5163, 0.2005, 0.7298], ["O", 0.2544, 0.5224, 0.4059], ["Ga", 0.3615, 0.7016, 0.7011], ["Ga", 0.5139, 0.1893, 0.2091], ["O", 0.3093, 0.8246, 0.6762], ["O", 0.0778, 0.8633, 0.6702], ["Ga", 0.5876, 0.8296, 0.3721], ["Ga", 0.2545, 0.0987, 0.2515], ["Si", 0.562, 0.1058, 0.3899], ["Ga", 0.2033, 0.4635, 0.7962], ["O", 0.5281, 0.7344, 0.4457], ["O", 0.6841, 0.5441, 0.2646], ["Ga", 0.428, 0.8333, 0.4627], ["O", 0.7181, 0.5081, 0.3755], ["O", 0.141, 0.1952, 0.2358], ["Ga", 0.0439, 0.7881, 0.2839], ["O", 0.705, 0.3827, 0.6324], ["Ga", 0.2552, 0.6643, 0.3639], ["Ga", 0.7376, 0.202, 0.2862], ["O", 0.443, 0.642, 0.6512], ["Ga", 0.8854, 0.6488, 0.533], ["O", 0.968, 0.604, 0.4112], ["O", 0.4671, 0.3281, 0.5467], ["O", 0.2092, 0.2685, 0.4343], ["Ga", 0.8669, 0.3605, 0.4927], ["O", 0.9437, 0.513, 0.6891], ["O", 0.3956, 0.0873, 0.8848], ["Ga", 0.6252, 0.0521, 0.5453], ["O", 0.4805, 0.8192, 0.7549], ["O", 0.7666, 0.9411, 0.3419], ["Ga", 0.8918, 0.7505, 0.6516], ["O", 0.1581, 0.5877, 0.6177], ["O", 0.2538, 0.1036, 0.5032], ["Si", 0.7772, 0.4552, 0.688], ["O", 0.6995, 0.2878, 0.2288], ["Si", 0.0735, 0.1945, 0.5998], ["O", 0.2774, 0.9203, 0.5921], ["Ga", 0.3057, 0.3058, 0.5014], ["O", 0.3538, 0.6194, 0.8319], ["Ga", 0.7134, 0.7944, 0.4874], ["O", 0.3947, 0.152, 0.6685], ["O", 0.5685, 0.9672, 0.4119], ["Ga", 0.6295, 0.9959, 0.7437], ["Ga", 0.5364, 0.7129, 0.7983], ["O", 0.1141, 0.1095, 0.7184], ["Ga", 0.0484, 0.2722, 0.2715], ["O", 0.47, 0.9928, 0.5012], ["Ga", 0.9173, 0.9625, 0.3864], ["O", 0.068, 0.4187, 0.2316], ["O", 0.9268, 0.7997, 0.3315], ["O", 0.5798, 0.9098, 0.2435], ["O", 0.3043, 0.4595, 0.5484], ["O", 0.212, 0.8375, 0.3169], ["Ga", 0.2536, 0.2394, 0.3639], ["O", 0.2324, 0.0926, 0.3242], ["O", 0.5663, 0.0785, 0.6991], ["O", 0.0473, 0.7754, 0.497], ["O", 0.7214, 0.1174, 0.799], ["O", 0.0346, 0.5123, 0.5144], ["Ga", 0.1999, 0.5528, 0.5495], ["O", 0.6991, 0.939, 0.5162], ["Ga", 0.7578, 0.9451, 0.2693], ["Ga", 0.9458, 0.1064, 0.7106], ["O", 0.4671, 0.4437, 0.4605], ["Ga", 0.4458, 0.9904, 0.6406], ["O", 0.9455, 0.2749, 0.7128], ["O", 0.4075, 0.0844, 0.3999], ["O", 0.4142, 0.3983, 0.3517], ["O", 0.0274, 0.4106, 0.8214], ["O", 0.8069, 0.7956, 0.425], ["O", 0.5902, 0.9529, 0.6094], ["Ga", 0.3616, 0.048, 0.5388], ["O", 0.2592, 0.7897, 0.4166], ["Ga", 0.2394, 0.9577, 0.373], ["O", 0.5398, 0.5991, 0.7498], ["Ga", 0.5926, 0.5149, 0.3268], ["O", 0.7372, 0.7689, 0.636], ["O", 0.4796, 0.4317, 0.6466], ["O", 0.2831, 0.7077, 0.5072], ["Ga", 0.8268, 0.4139, 0.3867], ["Ga", 0.5933, 0.6083, 0.6824], ["O", 0.9453, 0.3629, 0.4263], ["H", 0.5693, 0.8716, 0.2083], ["H", 0.7683, 0.7492, 0.2407], ["H", 0.2042, 0.2628, 0.2102], ["H", 0.0075, 0.9257, 0.2229], ["H", 0.9509, 0.2138, 0.8878], ["H", 0.3304, 0.6897, 0.843], ["H", 0.3327, 0.8606, 0.7899], ["H", 0.4131, 0.1794, 0.8942]]}, "definitions": "The barrier for holes is the channel's valence edge less the insulator's, and that for electrons is the insulator's conduction edge less the channel's. By our own rule, the glass's valence edge passes over one filled level for every 20 anions, which in oxides usually puts it 0.2 to 0.7 eV under the highest, and with nitrogen can put it further. Its conduction edge passes over up to as many empty levels that are spread over fewer than ten atoms.", "run_times": ["r²SCAN and HSE06 on the channel in our DFT code, 2 runs (3 to 12 atoms): 8 to 30 s each on 16 vCPUs (AMD EPYC, Intel Xeon).", "melt, quench and vibrations of the glass with PET-MAD, 6 runs (125 atoms): 2,671 to 3,158 s each on 4 vCPUs (AMD EPYC).", "r²SCAN relaxation of the glass in our DFT code, 6 runs (125 atoms): 157 to 601 s each on 16 vCPUs (AMD EPYC, Intel Xeon).", "levels of the glass in our DFT code, once with HSE06 and twice with dielectric-dependent PBE0, 6 runs (125 atoms): 372 to 672 s each on 16 vCPUs (AMD EPYC).", "melt and quench of the film with PET-MAD, 16 runs (147 atoms): 2,360 to 4,564 s each on 4 vCPUs (AMD EPYC).", "relaxation of the sheet on the film with PET-MAD and D3, 16 runs (183 atoms): 611 to 953 s each on 4 vCPUs (AMD EPYC).", "r²SCAN+rVV10 relaxation of the stack in our DFT code, 16 runs (183 atoms): 59 to 314 s each on 16 vCPUs (AMD EPYC)."]}